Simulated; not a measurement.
{"material": "ZrO2 with Ga on 6.25% of the cation sites and compensating vacancies on 1.56% of the O sites, as a (001) film at -2% biaxial strain", "series": ["Fluorite oxides with 2 Ga on cation sites and 1 anion vacancy, in a cell of 32 formula units, as a (001) film at -2% strain: the host changes", "ZrO2 with 2 X on cation sites and 1 anion vacancy, in a cell of 32 formula units, as a (001) film at -2% strain: the element X changes", "ZrO2 with 2 Ga on cation sites and 1 anion vacancy, in a cell of 32 formula units, as a (001) film: the strain changes", "ZrO2 with 2n Ga on cation sites and n anion vacancies, in a cell of 32 formula units, as a (001) film at -2% strain: the number n changes"], "method": "Plane-wave PAW DFT in our DFT code, with static nuclei, in a neutral periodic cell of 32 formula units, Zr30Ga2O63. Structures were searched with the learned potential PET-MAD, which also proposed the steps, and relaxed on r²SCAN+rVV10's forces at the k-point (¼, ¼, ¼). Values in r²SCAN, PBEsol and LDA are each relaxed again in that functional, on its own lattice, and HSE06's are single points on the r²SCAN+rVV10 structures. Energies, gaps and charges are taken on four k-points that include Γ, after a search for lower electronic states, which also tries spin in the main method, and in the others if the gap is narrow. A gap is between the last filled and the first empty level there, a defect's included. The smooth cutoff is centred at 570 eV, or 510 eV in HSE06. The film is a bulk cell with no surfaces, whose plane is held at this strain from the same composition's stress-free polar phase (positive is tensile). It can stretch and shear out of that plane. The polar phase's long axis is a, its polar and spacer layers alternate along b, and its polar axis is c. Space groups are those of the pure oxides. The starting state was tested for a plateau by relaxing its atoms further, towards 0.001 eV/Å, and then its cell if they moved, and any fall of over 0.5 meV per formula unit was kept. The reversed states and any minimum on a route weren't tested so. The cations are in one fixed quasi-random arrangement. Coordinations are Hoppe's effective ones, with their weighted bond lengths. The dopants' and vacancies' sites aren't searched again in the reversed state, so it can differ in energy. Uniform reversal is a climbing elastic band on which the rows of anions along c are held in step, as is the ions' net shift along a and b. The atoms are otherwise free. A barrier is its top over the starting state. That top wasn't tested for a second unstable direction, so a lower way may lie beside it. The polarisation is half the charge that a reversal moves along c, by Berry phases. Those phases, and the images' and the reversed state's energies, are at (¼, ¼, ¼). The steepest slope is the field along c at which the band's own path would run downhill throughout. Nothing is relaxed in a field, so it only estimates the intrinsic coercive field. Real films switch by nuclei and moving walls, at lower fields. The free path holds no atoms, and its barrier depends on the cell's size. It was searched with PET-MAD, on which its way between the saddles rests. The other methods have only the saddle that is highest in the main one.", "known_errors": ["The checks against measurements give mean differences, for r²SCAN+rVV10 unless another method is named. Our marks were set beforehand. A value's is in brackets, and changes between compositions or stresses have to be within 50% of their size, with 80% going the right way.", "The polarisation by the tetragonal route, against spontaneous ones inferred from Y-doped HfO2 films: 12% off on 3 values (mark 20%). This met our marks.", "That polarisation, against √3 times the remanent one of (111) HfO2 films with Ce, Y or Zr: 2.1 times as large on 5 values (mark 20%); the changes are 46% off; 2 of 2 go the right way. This missed our marks. A remanent value counts only the part of a film that is polar and switches.", "The steepest slope of a uniform reversal's energy against its polarisation, on the route where it's least, against the coercive fields along c of (111) HfO2 films with Ce, Y or Zr: 7.7 times as large on 5 values (mark 50%). This missed our marks. Films switch by nuclei and moving walls.", "Barriers have no measured values. Other dopants weren't checked, nor the effects of vacancies or strain.", "VASP's r²SCAN+rVV10 differs by 4% on 22 barriers (of 74 meV per formula unit on average).", "In undoped crystals, on 24 barriers (of 106 meV per formula unit on average), the differences from the RPA are 5% for r²SCAN+rVV10, 7% for r²SCAN, 5% for PBEsol, 9% for LDA and 12% for HSE06.", "The free path is searched twice, the second time harder, and the lower sound one is kept. ", "Our DFT code warns that the Berry phases' mesh is coarse, but 2×2×4 k-points changed 15 polarisations by 0.3% at most.", "Another quasi-random arrangement of the dopants changed 48 uniform barriers by 11% on average, and 37 meV per formula unit at most."], "doubts": ["Some of these results are doubtful; see the notes after them."], "starting_state": {"r²SCAN+rVV10": {"a_b_c_A": [5.156, 4.95, 5.143], "angles_deg": [90.4, 90.4, 90.0], "volume_per_cation_site_A3": 32.81, "by_element": {"Ga": {"coordination": 5.2, "bond_A": 1.964, "bader_charge_e": 2.02}, "Zr": {"coordination": 6.7, "bond_A": 2.127, "bader_charge_e": 2.68}, "O": {"coordination": 3.4, "bond_A": 2.116, "bader_charge_e": -1.34}}, "mean_anion_shifts_from_fluorite_A": {"tetragonal_along_a": 0.33, "polar_along_c": 0.254, "antipolar_along_c": 0.251}, "mean_stress_in_the_plane_GPa": -9.1}, "gap_eV": {"r²SCAN+rVV10": 4.12, "HSE06": 5.24}}, "uniform_reversal": {"by the tetragonal structure": {"motion": "The threefold oxygens go back through their fluorite sites, and the same layers end polar.", "barrier_meV_per_formula_unit": {"r²SCAN+rVV10": 47.0, "r²SCAN": 44.8, "PBEsol": 43.4, "LDA": 45.2, "HSE06": 42.4}, "polarisation_uC_per_cm2": {"r²SCAN+rVV10": 51.2, "r²SCAN": 49.9, "PBEsol": 51.9, "LDA": 51.7}, "steepest_slope_as_a_field_there_and_back_MV_per_cm": {"r²SCAN+rVV10": [11.6, 7.4], "r²SCAN": [10.2, 6.0], "PBEsol": [10.7, 7.3], "LDA": [13.9, 10.1]}, "reversed_state's_energy_meV_per_formula_unit": {"r²SCAN+rVV10": 40.3, "r²SCAN": 39.7, "PBEsol": 37.9, "LDA": 41.9}, "r²SCAN+rVV10": {"tetragonal_minimum": "yes", "note": "A structure on the way lies below both polar states, so they're only metastable against it.", "anions'_mean_travel_against_the_cations_A": 0.519, "effective_charge_of_an_anion_over_that_travel_e": -2.05, "images": {"charge_switched_uC_per_cm2": [0.0, 6.4, 13.2, 19.9, 28.2, 36.6, 46.3, 59.6, 70.9, 80.7, 88.3, 96.7, 102.4], "energy_meV_per_formula_unit": [0.0, 3.4, 9.2, 11.9, 6.7, -5.6, -13.4, 1.8, 28.0, 44.1, 47.4, 44.0, 40.3], "largest_force_left_eV_per_A": 0.03}}, "top": {"r²SCAN+rVV10": {"a_b_c_A": [5.156, 4.95, 5.153], "angles_deg": [89.7, 89.8, 90.0], "volume_per_cation_site_A3": 32.88, "by_element": {"Ga": {"coordination": 5.6, "bond_A": 2.004, "bader_charge_e": 2.03}, "Zr": {"coordination": 6.5, "bond_A": 2.12, "bader_charge_e": 2.68}, "O": {"coordination": 3.3, "bond_A": 2.113, "bader_charge_e": -1.34}}, "mean_anion_shifts_from_fluorite_A": {"tetragonal_along_a": 0.314, "polar_along_c": -0.19, "antipolar_along_c": -0.183}, "mean_stress_in_the_plane_GPa": -10.1}, "gap_eV": {"r²SCAN+rVV10": 4.0, "HSE06": 5.12}}}, "with the layers changing roles": {"motion": "The spacer layers turn polar as the polar ones turn into spacers. Halfway is the Pbcn structure, or the tetragonal one where the antipolar shift vanishes.", "barrier_meV_per_formula_unit": {"r²SCAN+rVV10": 37.2, "r²SCAN": 34.7, "HSE06": 33.3}, "polarisation_uC_per_cm2": {"r²SCAN+rVV10": 49.6, "r²SCAN": 48.0, "PBEsol": 50.4}, "steepest_slope_as_a_field_there_and_back_MV_per_cm": {"r²SCAN+rVV10": [8.4, 4.8], "r²SCAN": [7.1, 3.9], "PBEsol": [8.2, 4.7]}, "reversed_state's_energy_meV_per_formula_unit": {"r²SCAN+rVV10": 30.0, "r²SCAN": 28.3, "PBEsol": 28.9}, "antipolar_shift_near_halfway_A": {"r²SCAN+rVV10": 0.02, "r²SCAN": 0.02, "PBEsol": 0.02}, "r²SCAN+rVV10": {"anions'_mean_travel_against_the_cations_A": 0.504, "effective_charge_of_an_anion_over_that_travel_e": -2.05, "images": {"charge_switched_uC_per_cm2": [0.0, 11.6, 22.5, 31.8, 39.2, 43.6, 46.3, 50.3, 56.5, 65.2, 74.1, 82.4, 99.3], "energy_meV_per_formula_unit": [0.0, 8.5, 15.1, 10.7, 3.6, 0.2, -0.8, -0.3, 5.0, 18.6, 32.3, 37.3, 30.0], "largest_force_left_eV_per_A": 0.03}}, "top": {"r²SCAN+rVV10": {"a_b_c_A": [5.156, 4.95, 5.149], "angles_deg": [90.0, 89.1, 90.0], "volume_per_cation_site_A3": 32.85, "by_element": {"Ga": {"coordination": 4.9, "bond_A": 1.946, "bader_charge_e": 2.02}, "Zr": {"coordination": 6.5, "bond_A": 2.12, "bader_charge_e": 2.69}, "O": {"coordination": 3.2, "bond_A": 2.109, "bader_charge_e": -1.34}}, "mean_anion_shifts_from_fluorite_A": {"tetragonal_along_a": 0.307, "polar_along_c": -0.158, "antipolar_along_c": 0.152}, "mean_stress_in_the_plane_GPa": -10.1}, "gap_eV": {"r²SCAN+rVV10": 3.98, "HSE06": 5.07}}}, "across the cation planes": {"motion": "The threefold oxygens go on through a plane of cations, by the Pbcm structure. That moves charge the opposite way to the other two routes.", "barrier_meV_per_formula_unit": {"r²SCAN+rVV10": 107.4, "r²SCAN": 118.3, "PBEsol": 109.2, "LDA": 108.8, "HSE06": 136.4}, "polarisation_uC_per_cm2": {"r²SCAN+rVV10": 70.0, "r²SCAN": 70.7, "PBEsol": 69.8, "LDA": 72.1}, "steepest_slope_as_a_field_there_and_back_MV_per_cm": {"r²SCAN+rVV10": [13.2, 10.3], "r²SCAN": [14.1, 11.2], "PBEsol": [13.5, 11.1], "LDA": [14.2, 12.2]}, "reversed_state's_energy_meV_per_formula_unit": {"r²SCAN+rVV10": 12.3, "r²SCAN": 11.7, "PBEsol": 10.7, "LDA": 12.5}, "r²SCAN+rVV10": {"anions'_mean_travel_against_the_cations_A": 0.745, "effective_charge_of_an_anion_over_that_travel_e": -1.96, "images": {"charge_switched_uC_per_cm2": [0.0, 7.9, 18.5, 32.9, 52.0, 75.3, 92.1, 107.3, 121.0, 132.3, 140.1], "energy_meV_per_formula_unit": [0.0, 6.4, 31.6, 64.2, 93.5, 107.4, 97.0, 69.9, 41.8, 19.4, 12.3], "largest_force_left_eV_per_A": 0.03}}, "top": {"r²SCAN+rVV10": {"a_b_c_A": [5.156, 4.95, 5.088], "angles_deg": [89.7, 89.9, 90.0], "volume_per_cation_site_A3": 32.46, "by_element": {"Ga": {"coordination": 5.2, "bond_A": 1.968, "bader_charge_e": 2.0}, "Zr": {"coordination": 6.2, "bond_A": 2.119, "bader_charge_e": 2.67}, "O": {"coordination": 3.1, "bond_A": 2.096, "bader_charge_e": -1.33}}, "mean_anion_shifts_from_fluorite_A": {"tetragonal_along_a": 0.374, "polar_along_c": 0.647, "antipolar_along_c": 0.645}, "mean_stress_in_the_plane_GPa": -5.5}, "gap_eV": {"r²SCAN+rVV10": 3.81, "HSE06": 4.96}}}}, "easiest_uniform_route": {"r²SCAN+rVV10": "with the layers changing roles", "r²SCAN": "with the layers changing roles", "HSE06": "with the layers changing roles"}, "lowest_free_path_found": {"search": "PET-MAD relaxed 14 paths, towards 3 reversed states. The one that was kept, by its r²SCAN+rVV10 top, began as the route with the layers changing roles, taken as a moving front. It has 2 high summits in PET-MAD, of which r²SCAN+rVV10 refined 1.", "barrier_meV_per_formula_unit": {"r²SCAN+rVV10": 30.4, "r²SCAN": 28.4, "PBEsol": 29.4, "LDA": 32.6, "HSE06": 27.5}, "note": "Its rows of oxygen are in step at its top, as at a saddle of uniform reversal, though a single atom can lead the motion there. That top is lower than the bands above found.", "PET-MAD": {"deepest_well_on_the_way_under_both_polar_states_meV_per_formula_unit": 8}, "r²SCAN+rVV10": {"barrier_eV_per_cell": 0.97, "rows_of_oxygen_at_the_top": {"under a fifth of the way": 0, "on their way": 0, "over four fifths of the way": 16}}, "top": {"r²SCAN+rVV10": {"a_b_c_A": [5.156, 4.95, 5.149], "angles_deg": [90.3, 89.3, 90.0], "volume_per_cation_site_A3": 32.85, "by_element": {"Ga": {"coordination": 5.1, "bond_A": 1.959, "bader_charge_e": 2.02}, "Zr": {"coordination": 6.6, "bond_A": 2.122, "bader_charge_e": 2.68}, "O": {"coordination": 3.3, "bond_A": 2.112, "bader_charge_e": -1.34}}, "mean_anion_shifts_from_fluorite_A": {"tetragonal_along_a": 0.336, "polar_along_c": -0.234, "antipolar_along_c": 0.24}, "mean_stress_in_the_plane_GPa": -10.1}, "gap_eV": {"r²SCAN+rVV10": 3.8, "HSE06": 4.89}}}, "changes": {"from": "ZrO2 with Ga on 6.25% of the cation sites and compensating vacancies on 1.56% of the O sites, as a (001) film at 0% biaxial strain", "the barrier to uniform reversal with the layers changing roles, in meV per formula unit": {"r²SCAN+rVV10": 11.2, "r²SCAN": 11.3, "HSE06": 9.9, "methods_agree_on_the_sign": "yes among these, but there is no value in LDA"}, "the barrier to uniform reversal across the cation planes, in meV per formula unit": {"r²SCAN+rVV10": -21.4, "r²SCAN": -25.0, "PBEsol": -21.1, "LDA": -16.5, "HSE06": -26.6, "methods_agree_on_the_sign": "yes"}, "the barrier on the lowest free path found, in meV per formula unit": {"r²SCAN+rVV10": 7.7, "r²SCAN": 8.0, "PBEsol": 6.7, "LDA": 8.2, "HSE06": 7.9, "methods_agree_on_the_sign": "yes", "note": "The two paths differ in kind, as only one has its rows in step at its top."}, "the polarisation that reverses across the cation planes, in μC/cm²": {"r²SCAN+rVV10": -1.6, "r²SCAN": -2.4, "PBEsol": -0.9, "LDA": 0.9, "methods_agree_on_the_sign": "no"}}, "r²SCAN+rVV10_structure_at_the_top_with_the_layers_changing_roles": {"cell_A": [[10.312, 0.0, 0.0], [0.0, 9.899, 0.0], [0.154, -0.007, 10.298]], "fractional_positions": {"Ga": "0.0021 0.0015 0.0174; 0.2255 0.5047 0.2752", "Zr": "0.0125 0.9888 0.5308; 0.9972 0.2449 0.2656; 0.9900 0.2483 0.7816; 0.0072 0.4985 0.0271; 0.0147 0.4885 0.5236; 0.9947 0.7560 0.2674; 0.9785 0.7519 0.7706; 0.2391 0.0042 0.2742; 0.2584 0.0183 0.7552; 0.2593 0.2709 0.0413; 0.2645 0.2650 0.5239; 0.2397 0.4958 0.7773; 0.2585 0.7514 0.0293; 0.2617 0.7449 0.5164; 0.5033 0.9939 0.0310; 0.5099 0.9891 0.5273; 0.4939 0.2550 0.2812; 0.4865 0.2606 0.7871; 0.5113 0.4951 0.0339; 0.5166 0.4916 0.5301; 0.4897 0.7470 0.2766; 0.4837 0.7558 0.7786; 0.7404 0.9935 0.2788; 0.7355 0.9941 0.7777; 0.7592 0.2514 0.0308; 0.7654 0.2529 0.5279; 0.7472 0.4946 0.2773; 0.7380 0.4899 0.7790; 0.7586 0.7597 0.0314; 0.7610 0.7533 0.5241", "O": "0.1592 0.1285 0.1386; 0.0785 0.1012 0.3727; 0.1681 0.1045 0.6056; 0.0834 0.0772 0.8651; 0.1065 0.3772 0.1504; 0.1545 0.3690 0.3957; 0.1122 0.3569 0.6526; 0.1362 0.3664 0.9019; 0.1608 0.6176 0.1375; 0.0822 0.6092 0.3743; 0.1689 0.5997 0.6205; 0.0907 0.6344 0.8862; 0.1011 0.8730 0.1086; 0.1447 0.8603 0.3903; 0.1147 0.8632 0.6660; 0.4126 0.1518 0.1223; 0.3363 0.1365 0.3786; 0.4102 0.1323 0.6403; 0.3242 0.1605 0.8767; 0.3557 0.4028 0.1667; 0.4080 0.3702 0.4164; 0.3627 0.3861 0.6577; 0.3870 0.3972 0.9076; 0.4166 0.6566 0.1093; 0.3341 0.6270 0.3670; 0.4196 0.6420 0.6216; 0.3281 0.6503 0.8680; 0.3535 0.8911 0.1479; 0.3938 0.8776 0.3972; 0.3605 0.8804 0.6414; 0.3702 0.8950 0.8958; 0.6606 0.1030 0.1235; 0.5822 0.1032 0.3751; 0.6691 0.0975 0.6179; 0.5745 0.0997 0.8707; 0.6107 0.3617 0.1523; 0.6520 0.3618 0.4007; 0.6118 0.3547 0.6531; 0.6372 0.3585 0.9047; 0.6635 0.6057 0.1233; 0.5865 0.6022 0.3718; 0.6759 0.5961 0.6173; 0.5762 0.5986 0.8648; 0.6040 0.8626 0.1499; 0.6417 0.8596 0.4001; 0.6092 0.8566 0.6502; 0.6336 0.8594 0.9014; 0.9152 0.1334 0.1116; 0.8328 0.1452 0.3672; 0.9199 0.1397 0.6241; 0.8258 0.1486 0.8661; 0.8603 0.3792 0.1497; 0.9007 0.3825 0.3979; 0.8638 0.3828 0.6529; 0.8904 0.3880 0.9011; 0.9088 0.6386 0.1245; 0.8367 0.6460 0.3684; 0.9195 0.6423 0.6190; 0.8288 0.6439 0.8720; 0.8530 0.8779 0.1586; 0.8952 0.8856 0.4016; 0.8580 0.8839 0.6512; 0.8961 0.8891 0.9065"}}, "notes_on_the_results": {"doubts": ["In LDA, the reversed state of the route with the layers changing roles relaxed to a structure nearer to the tetragonal phase. It ended 0.14 Å rms from the pure tetragonal phase, with 0 atoms over 0.7 Å from its sites, and 12% of the way to the polar phase.", "The free path reaches the same state as the route with the layers changing roles over a lower top whose rows are also in step, so that band's barrier may be only an upper bound. The rest of the free path needn't be uniform, though."]}, "run_times": ["tighter r²SCAN+rVV10 relaxations of the phases in our DFT code, 6 runs (95 atoms): 44 to 61 s each on 8 vCPUs (AMD EPYC, AMD EPYC 9755).", "one route's r²SCAN+rVV10 relaxations and elastic bands in our DFT code, with starts and steps from PET-MAD, 3 runs (95 atoms): 802 to 965 s each on 8 vCPUs (AMD EPYC 9755).", "a search for paths with PET-MAD, and its r²SCAN+rVV10 saddles in our DFT code, 2 runs (95 atoms): 720 to 2,876 s each on 16 vCPUs (Intel Xeon 6975P-C, Intel Xeon Platinum 8488C).", "r²SCAN+rVV10 single points in our DFT code, with a search for lower electronic states and Bader charges (95 atoms): 1,718 s on 8 vCPUs (Intel Xeon 6975P-C).", "the phases, bands and saddle relaxed again in r²SCAN, in our DFT code, with steps from PET-MAD (95 atoms): 1,727 s on 8 vCPUs (AMD EPYC 9755).", "tighter r²SCAN relaxations of the phases in our DFT code (95 atoms): 323 s on 8 vCPUs (AMD EPYC 9755).", "r²SCAN single points in our DFT code, with a search for lower electronic states (95 atoms): 857 s on 8 vCPUs (AMD EPYC 9755).", "the phases, bands and saddle relaxed again in PBEsol, in our DFT code, with steps from PET-MAD (95 atoms): 2,278 s on 8 vCPUs (Intel Xeon Platinum 8488C).", "tighter PBEsol relaxations of the phases in our DFT code (95 atoms): 207 s on 8 vCPUs (AMD EPYC 9755).", "PBEsol single points in our DFT code, with a search for lower electronic states (95 atoms): 161 s on 8 vCPUs (AMD EPYC 9755).", "the phases, bands and saddle relaxed again in LDA, in our DFT code, with steps from PET-MAD (95 atoms): 1,626 s on 8 vCPUs (AMD EPYC 9755).", "tighter LDA relaxations of the phases in our DFT code (95 atoms): 145 s on 8 vCPUs (AMD EPYC 9755).", "LDA single points in our DFT code, with a search for lower electronic states (95 atoms): 125 s on 8 vCPUs (AMD EPYC 9755).", "HSE06 single points in our DFT code, with a search for lower electronic states, 3 runs (95 atoms): 12 to 57 s each on one H100.", "r²SCAN+rVV10 single points in our DFT code, with a search for lower electronic states and Berry phases (95 atoms): 1,672 s on 8 vCPUs (AMD EPYC 9755).", "r²SCAN single points in our DFT code, with a search for lower electronic states and Berry phases (95 atoms): 1,635 s on 8 vCPUs (AMD EPYC 9755).", "PBEsol single points in our DFT code, with a search for lower electronic states and Berry phases (95 atoms): 559 s on 8 vCPUs (AMD EPYC 9755).", "LDA single points in our DFT code, with a search for lower electronic states and Berry phases (95 atoms): 290 s on 8 vCPUs (AMD EPYC 9755)."]}